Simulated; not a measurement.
{"formula": "Mn5P4", "space_group": "I4/m", "property": "electric field gradients and quadrupole couplings", "method": {"name": "r²SCAN", "program": "dft", "known_error": "In our tests on 74 crystals, none a known magnet or with a U, 83 quadrupole couplings lay typically 10% from the measured ones, but small ones can be far off, and in four salts with nearly degenerate d orbitals Fe's Mössbauer splittings were mostly 1.6 to 3 times too large."}, "notes": ["The gradients are for atoms at rest. Vzz is the tensor's principal value of largest size. A coupling is the size of eQVzz/h, for the isotope's tabulated quadrupole moment Q (Stone, IAEA, INDC(NDS)-0833, 2021). A site's number counts its element's sites in the structure's order.", "The gradients are those of the magnetic state, whose order, uneven filling of the orbitals or slight distortion can give a site a gradient or an asymmetry that the structure's symmetry forbids. Where it makes a site's atoms differ, the largest is given. An NQR line leaves out the hyperfine field of that order, which would split it.", "The remaining notes are on the crystal's structure and ground state.", "r²SCAN can give a metal moments that are too large, or that the real one lacks, and can choose the wrong order.", "r²SCAN's large moments on Mn made several metals' volumes over 5% too large in our tests."], "caution": "Some of these results are doubtful; see the notes after them.", "structure": {"cell": {"a": 8.931, "c": 3.432}, "sites": [["Mn", "2a", 0, 0, 0], ["Mn", "8h", 0.2937, 0.3783, 0], ["P", "8h", 0.0603, 0.2583, 0]], "relaxed_in": "r²SCAN", "starting_structure": "a calculated one from the Alexandria database"}, "values": {"sites": {"Mn1": {"Vzz_1e21_V_per_m2": 2.67, "asymmetry": 0.0, "Vzz_axis": "along c", "isotope": "55Mn", "quadrupole_coupling_size_MHz": 21.3, "highest_NQR_line_MHz": 6.38}, "Mn2": {"Vzz_1e21_V_per_m2": -1.62, "asymmetry": 0.51, "Vzz_axis": "at right angles to c (towards a neighbouring P)", "isotope": "55Mn", "quadrupole_coupling_size_MHz": 12.9, "highest_NQR_line_MHz": 3.71}, "P": {"Vzz_1e21_V_per_m2": -1.88, "asymmetry": 0.47}}}, "ground_state": {"method": "r²SCAN", "program": "dft", "energy_above_hull_meV_per_atom": 52, "magnetic_order": "antiferromagnetic"}, "notes_on_the_results": {"notes": ["By Löwdin's projections, Mn1's d orbitals hold 5.74 electrons, and dxy + dx²−y² − (dxz + dyz)/2 − dz² is +0.04, with z along the axis of Vzz; Mn2's d orbitals hold 5.70 electrons, and dxy + dx²−y² − (dxz + dyz)/2 − dz² is −0.08, with z along the axis of Vzz. These counts move charge from anions to cations, so they compare only between sites with like neighbours, and to about 0.03 electron. A positive imbalance makes Vzz more positive, but uneven p orbitals, which aren't counted, often outweigh it.", "At P, a coarser mesh of k-points may change the gradient by up to a quarter, or by 0.04 × 10²¹ V/m² where it is small."]}, "run_times": {"this_property": ["r²SCAN single point with electric field gradients, 2 runs (18 atoms, spin-polarised): 34 s (324 k-points) and 42 s (650 k-points) on 16 vCPUs (AMD EPYC).", "r²SCAN single point (18 atoms, 324 k-points, spin-polarised): 44 s on 16 vCPUs (AMD EPYC).", "Together these used 32 vCPU-minutes."]}}